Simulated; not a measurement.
{"formula": "Tl3AsSe3", "space_group": "R3m", "property": "the band gap in LAK, TASK, mTASK or HLE17, semilocal stand-ins for a hybrid", "method": {"name": "a meta-GGA made for gaps, starting from the crystal as relaxed in r²SCAN+rVV10", "program": "VASP 6.6.1", "settings": {"functional": "mTASK"}, "run_in": "mTASK", "in_general": "Each meta-GGA is self-consistent on the ground state's structure and magnetic order, without spin–orbit coupling. In our tests against measured gaps, mean errors for s–p semiconductors and wide-gap insulators were: TASK +0.1 and −0.5 eV, mTASK +0.4 and +0.5, LAK −0.2 and −2.4, HLE17 −0.3 and −1.7, and r²SCAN −0.6 and −2.5. All were low for oxides with empty d shells, and TASK averaged −0.7 in oxides and fluorides. VASP gives the levels, and our own scripts find the band edges. Any check in GPAW calls Libxc through a wrapper of our own for LAK and HLE17, and makes some of its PAW files afresh.", "caveats": ["With Tl, Pb or Bi, mTASK's gaps lay 1.0 eV over the measured ones on average in our six tests, partly for want of spin–orbit coupling."]}, "notes": ["With Tl, Pb or Bi, mTASK's gaps lay 1.0 eV over the measured ones on average in our six tests, partly for want of spin–orbit coupling."], "values": {"band_gap_in_mTASK_in_eV": 1.73, "excess_of_the_least_direct_gap_over_the_band_gap_in_mTASK_in_eV": 0}, "structure": {"cell": {"a": 9.901, "c": 7.114}, "sites": [["Tl", "9b", 0.1288, 0.8712, 0], ["As", "3a", 0, 0, 0.5906], ["Se", "9b", 0.1257, 0.8743, 0.4428]], "relaxed_in": "r²SCAN+rVV10", "starting_structure": "a calculated one from the Materials Project"}, "notes_on_the_results": {"notes": ["Band gap in mTASK, by VASP, on the structure that r²SCAN+rVV10 gave: 1.73 eV, direct, at the zone-boundary point k = (0, 1, 0.5). Here k is in the reciprocal axes of the conventional cell.", "Band gap in r²SCAN+rVV10 itself, by our DFT code in the ground state: 0.74 eV, direct, at the zone-boundary point k = (0, 1, 0.5)."]}, "run_times": {"this_calculation": ["VASP, mTASK ground state and band-edge search (7 atoms, 100 k-points): 2.3 min on 16 vCPUs (AMD EPYC)."]}}